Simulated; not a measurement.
{"formula": "YGeS", "space_group": "P4/nmm", "property": "plasma frequency and Fermi velocity", "method": {"name": "r²SCAN", "program": "The DFT code and BoltzTraP2 26.3.1", "known_error": "In our tests on 28 metals, its plasma frequencies missed the measured ones by 13% in the median and were mostly too high, most of all in the magnets Fe and FeSn, at 1.7 and 2.6 times the measured."}, "notes": ["BoltzTraP2 interpolated the bands from 2565 irreducible k-points. The sums over the Fermi surface are at 300 K, without spin–orbit coupling. The plasma frequency is Drude's, unscreened. All electrons are taken to have one mean free path λ, which isn't calculated. Correlations that make electrons heavier are left out."], "values": {"plasma_frequency_eV": 5.53, "rms_fermi_velocity_1e5_m_per_s": 8.97, "resistivity_times_mean_free_path_1e-16_ohm_m2": 17.0, "lowest_plasma_frequency_eV": 1.18, "highest_plasma_frequency_eV": 6.72, "resistivity_times_mean_free_path_along_best_axis_1e-16_ohm_m2": 11.7, "resistivity_times_mean_free_path_along_worst_axis_1e-16_ohm_m2": 173}, "structure": {"origin_choice": 2, "cell": {"a": 3.769, "c": 8.843}, "sites": [["Y", "2c", 0.25, 0.25, 0.2961], ["Ge", "2a", 0.75, 0.25, 0], ["S", "2c", 0.25, 0.25, 0.6224]], "relaxed_in": "r²SCAN", "starting_structure": "a calculated one from the Alexandria database"}, "ground_state": {"method": "r²SCAN", "program": "dft", "energy_above_hull_meV_per_atom": 66, "magnetic_order": "none"}, "notes_on_the_results": {"notes": ["The plasma frequency is 6.72 eV in the ab plane and 1.18 along c, with a root mean square of 5.53. On their own k-mesh, these sums have 0.30 states per eV and atom at the Fermi level.", "The resistivity times λ is 11.7 × 10⁻¹⁶ Ω m² in the ab plane and 173 along c, with a harmonic mean of 17.0."]}, "run_times": {"this_property": ["r²SCAN single point with band energies, 2 runs (6 atoms, 384 k-points): 9 s (bands at 72 k-points) and 10 s (bands at 165 k-points) on 4 vCPUs (AMD EPYC).", "r²SCAN single point with band energies, 7 runs (6 atoms, 384 k-points): from 5 s (bands at 320 k-points) to 34 s (bands at 2,565 k-points) on 16 vCPUs, summing to 84 s.", "BoltzTraP2, band interpolation and Boltzmann transport, 5 runs (6 atoms, 4 bands): from 6 s (165 irreducible k-points) to 59 s (2,565 irreducible k-points) on 4 vCPUs (AMD EPYC), summing to 90 s.", "Together these used 30 vCPU-minutes."]}}